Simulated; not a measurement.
{"material": "Pt(111) on ZrO₂(100) (polar orthorhombic hafnia structure)", "family": "metal films on oxides and halides", "design": {"metal": "Pt(111)", "substrate": "o-ZrO2(100)"}, "interface": "Pt(111) on ZrO₂(100) (polar orthorhombic hafnia structure)", "metal_structure": "fcc", "model": "A clean film on a clean face, at 0 K. It is strained to a common cell with at least six of its atoms to a layer, and never to a smaller one or a multiple of that, even where the two lattices match, so it usually meets the face at many different sites. The work of adhesion is the work to part them, or twice the metal's surface energy if that is less. The contact angle follows from it by the Young–Dupré equation.", "method": "r²SCAN+rVV10 with PAW at 450 eV, in the DFT code. The learned potential PET-MAD searched for the face's reconstruction and the film's placing, and DFT relaxed the lowest that it found, with the ceramic's lower half held and the film's outer layers rigid. There is no dipole correction. Each material's crystal and surface energy, and an insulator's band edges, were calculated once beforehand, and aren't among this design's timed runs.", "check_against_measurements": {"summary": "The work of adhesion was compared with published wetting, mostly read at second hand (Harding 1970, Ogino 1973, Li 1992, Gladkikh 2015, and others). Nearly all is of liquid drops, whose works were divided by 0.78, the median ratio of the liquids' measured tensions to the calculated surface energies. On 46 pairs, changes were 0.73 J/m² off, against 0.84 for predicting none, but changes of substrate alone were no better than predicting none, and Fe, Co and Ni on silica came out about 1 J/m² too low. So the least change is supported only for a change of metal. A single contact angle, fitted to all pairs, does better, at 0.60. Pairs that reacted in the laboratory were left out, though some are allowed here, such as Ti on MgO. The angle was not scored, and the height and the barrier are unchecked. Three pairs that were found later, on Y₂O₃ and BaTiO₃, were missed by 0.4 to 0.6 J/m², and leave those figures nearly as they are. Only 16 of the listed crystals were compared, so the rest are unchecked, as are films of Sb, Bi and compounds.", "properties": {"work of adhesion": {"bar": "missed, with an error in a change of 0.73 J/m² where at most 0.45 was allowed, and 73% of signs right where 80% were needed", "least_change_taken_as_resolved": "0.8 J/m²"}}, "failed": {"a work of adhesion's change between two substrates": "an error in a change of 0.68 J/m², against a bar of 0.45 and 0.60 for predicting no change"}}, "known_limit": "The work to part is the strained film's, while the metal's surface energy is the unstrained one. The contact angle, the cap on the work of adhesion and any interface energy therefore mix the two, and may be biased where the strain changes the film's area by over 5%, as it does in this cell. The size of that bias wasn't calculated.", "work_of_adhesion_J_per_m2": 1.41, "work_to_part_J_per_m2": 1.41, "work_to_part_before_sides_relax_J_per_m2": 1.89, "work_to_part_by_PET_MAD_J_per_m2": 0.97, "given_back_as_sides_relax_J_per_m2": {"film": 0.08, "ceramic": 0.4}, "contact_angle_degrees": 109, "metal_surface_energy_J_per_m2": 2.1, "ceramic_surface_energy_mean_of_both_faces_J_per_m2": 1.82, "first_layer_above_highest_ceramic_atom_angstrom": 1.92, "first_layer_to_nearest_ceramic_atom": {"Pt–O": {"least_angstrom": 2.0, "mean_angstrom": 2.51, "film_atoms": 14, "film_atoms_near_the_least": 8, "near_means_within_angstrom": 0.35}, "Pt–Zr": {"least_angstrom": 2.77, "mean_angstrom": 3.17, "film_atoms": 14, "film_atoms_near_the_least": 4, "near_means_within_angstrom": 0.35}}, "in_the_top_angstrom_of_a_cell_of_the_bare_face": "2 O and 1 Zr", "area_angstrom2": 102.9, "film_principal_strains": [0.0527, 0.0466], "angle_as_laid_between_film_shortest_in_plane_bond_and_face_shortest_repeat_degrees": 0.0, "k_mesh": [5, 2, 1], "electron_barrier_with_HSE06_edges_eV": 2.03, "ceramic_HSE06_gap_on_its_mesh_eV": 5.52, "barrier_range_over_the_middle_atoms_eV": 0.33, "barrier_definition": "The bulk's HSE06 conduction edge, lined up on the electrostatic potential at the slab's middle atoms, less the slab's r²SCAN+rVV10 Fermi level. The range is the span of those atoms' line-ups. That span is between single sites of a thin, relaxed slab, and isn't the mean's error. In 173 test designs the innermost atoms alone moved the mean by at most about 0.25 eV.", "bulk_HSE06_and_r2SCAN_edges_seconds_on_16_CPUs": 137, "crystals": ["ZrO₂ is indexed in Pca21, with a = 5.271 Å, b = 5.061 Å, c = 5.084 Å, as DFT relaxed it. It started from the Materials Project's entry mp-556605, which PET-MAD relaxed first."], "structure_relaxed_by_PET_MAD": {"cell_angstrom": [[5.061, 0.0, 0.0], [0.0, 20.337, 0.0], [0.0, 0.0, 29.458]], "elements": ["O", "O", "O", "O", "O", "O", "O", "O", "Zr", "Zr", "Zr", "Zr", "Zr", "Zr", "Zr", "Zr", "O", "O", "O", "O", "O", "O", "O", "O", "O", "O", "O", "O", "O", "O", "O", "O", "Zr", "Zr", "Zr", "Zr", "Zr", "Zr", "Zr", "Zr", "O", "O", "O", "O", "O", "O", "O", "O", "O", "O", "O", "O", "O", "O", "O", "O", "Zr", "Zr", "Zr", "Zr", "Zr", "Zr", "Zr", "Zr", "O", "O", "O", "O", "O", "O", "O", "O", "O", "O", "O", "O", "O", "O", "O", "O", "Zr", "Zr", "Zr", "Zr", "Zr", "Zr", "Zr", "Zr", "O", "O", "O", "O", "O", "O", "O", "O", "Pt", "Pt", "Pt", "Pt", "Pt", "Pt", "Pt", "Pt", "Pt", "Pt", "Pt", "Pt", "Pt", "Pt", "Pt", "Pt", "Pt", "Pt", "Pt", "Pt", "Pt", "Pt", "Pt", "Pt", "Pt", "Pt", "Pt", "Pt", "Pt", "Pt", "Pt", "Pt", "Pt", "Pt", "Pt", "Pt", "Pt", "Pt", "Pt", "Pt", "Pt", "Pt", "Pt", "Pt", "Pt", "Pt", "Pt", "Pt", "Pt", "Pt", "Pt", "Pt", "Pt", "Pt", "Pt", "Pt"], "positions_angstrom": [[0.03, 1.287, 5.5], [0.03, 6.371, 5.5], [0.03, 11.456, 5.5], [0.03, 16.54, 5.5], [2.5, 4.002, 5.714], [2.5, 9.087, 5.714], [2.5, 14.171, 5.714], [2.5, 19.255, 5.714], [1.214, 2.564, 6.45], [1.214, 7.648, 6.45], [1.214, 12.732, 6.45], [1.214, 17.817, 6.45], [3.838, 5.182, 6.616], [3.838, 10.267, 6.616], [3.838, 15.351, 6.616], [3.838, 0.098, 6.616], [2.753, 1.661, 7.29], [2.753, 6.746, 7.29], [2.753, 11.83, 7.29], [2.753, 16.914, 7.29], [0.113, 3.856, 7.591], [0.113, 8.94, 7.591], [0.113, 14.025, 7.591], [0.113, 19.109, 7.591], [0.116, 1.322, 8.09], [0.116, 6.406, 8.09], [0.116, 11.491, 8.09], [0.116, 16.575, 8.09], [2.794, 4.3, 8.458], [2.794, 9.384, 8.458], [2.794, 14.468, 8.458], [2.794, 19.553, 8.458], [3.843, 2.582, 9.055], [3.843, 7.666, 9.055], [3.843, 12.75, 9.055], [3.843, 17.835, 9.055], [1.164, 5.119, 9.337], [1.164, 10.203, 9.337], [1.164, 15.288, 9.337], [1.164, 0.035, 9.337], [2.177, 1.831, 9.902], [2.177, 6.916, 9.902], [2.177, 12.0, 9.902], [2.177, 17.084, 9.902], [4.868, 3.814, 10.425], [4.868, 8.898, 10.425], [4.868, 13.982, 10.425], [4.868, 19.066, 10.425], [4.868, 1.271, 10.615], [4.868, 6.356, 10.615], [4.868, 11.44, 10.615], [4.868, 16.524, 10.615], [2.2, 4.335, 11.109], [2.186, 9.41, 11.12], [2.191, 14.514, 11.16], [2.191, 19.6, 11.154], [1.184, 2.546, 11.671], [1.18, 7.634, 11.682], [1.135, 12.738, 11.669], [1.161, 17.824, 11.687], [3.862, 5.085, 11.961], [3.86, 10.166, 11.952], [3.854, 15.311, 11.988], [3.877, 0.009, 11.988], [2.827, 1.75, 12.586], [2.774, 6.782, 12.641], [2.716, 11.857, 12.64], [2.827, 17.074, 12.591], [0.157, 3.836, 12.953], [0.101, 8.899, 12.961], [0.086, 14.007, 12.98], [0.132, 19.073, 12.981], [0.151, 1.271, 13.409], [0.135, 6.389, 13.436], [0.08, 11.445, 13.326], [0.107, 16.494, 13.466], [2.82, 4.215, 13.7], [2.736, 9.236, 13.722], [2.782, 14.465, 13.83], [2.851, 19.596, 13.872], [3.862, 2.583, 14.337], [3.85, 7.688, 14.402], [3.781, 12.778, 14.32], [3.821, 17.849, 14.381], [1.26, 5.084, 14.536], [1.225, 10.237, 14.506], [1.135, 15.195, 14.728], [1.231, 0.06, 14.702], [2.257, 1.817, 15.269], [2.552, 6.458, 15.35], [2.57, 11.527, 15.322], [2.332, 16.819, 15.262], [0.003, 3.829, 15.437], [-0.041, 9.038, 15.471], [0.338, 13.379, 15.379], [0.211, 18.812, 15.431], [7.511, 19.953, 17.407], [4.985, 18.577, 17.415], [7.609, 22.723, 17.283], [5.038, 21.402, 17.313], [7.468, 25.925, 17.305], [4.951, 24.364, 17.441], [7.539, 28.79, 17.496], [4.962, 27.232, 17.438], [7.519, 31.672, 17.388], [4.987, 30.178, 17.398], [7.62, 34.592, 17.388], [5.047, 33.24, 17.351], [7.581, 37.397, 17.324], [5.05, 36.062, 17.29], [4.187, 20.023, 19.577], [6.722, 18.524, 19.563], [4.142, 22.9, 19.54], [6.675, 21.477, 19.579], [4.18, 25.775, 19.568], [6.785, 24.383, 19.451], [4.179, 28.744, 19.612], [6.684, 27.275, 19.599], [4.25, 31.696, 19.48], [6.726, 30.274, 19.569], [4.203, 34.588, 19.581], [6.746, 33.127, 19.57], [4.155, 37.484, 19.535], [6.697, 36.016, 19.564], [5.871, 20.032, 21.692], [3.34, 18.58, 21.692], [5.871, 22.938, 21.692], [3.34, 21.485, 21.692], [5.871, 25.843, 21.692], [3.34, 24.39, 21.692], [5.871, 28.748, 21.692], [3.34, 27.296, 21.692], [5.871, 31.654, 21.692], [3.34, 30.201, 21.692], [5.871, 34.559, 21.692], [3.34, 33.106, 21.692], [5.871, 37.464, 21.692], [3.34, 36.012, 21.692], [7.558, 20.032, 23.958], [5.027, 18.58, 23.958], [7.558, 22.938, 23.958], [5.027, 21.485, 23.958], [7.558, 25.843, 23.958], [5.027, 24.39, 23.958], [7.558, 28.748, 23.958], [5.027, 27.296, 23.958], [7.558, 31.654, 23.958], [5.027, 30.201, 23.958], [7.558, 34.559, 23.958], [5.027, 33.106, 23.958], [7.558, 37.464, 23.958], [5.027, 36.012, 23.958]]}, "structure_relaxed_by_DFT": {"cell_angstrom": [[5.061, 0.0, 0.0], [0.0, 20.337, 0.0], [0.0, 0.0, 29.458]], "elements": ["O", "O", "O", "O", "O", "O", "O", "O", "Zr", "Zr", "Zr", "Zr", "Zr", "Zr", "Zr", "Zr", "O", "O", "O", "O", "O", "O", "O", "O", "O", "O", "O", "O", "O", "O", "O", "O", "Zr", "Zr", "Zr", "Zr", "Zr", "Zr", "Zr", "Zr", "O", "O", "O", "O", "O", "O", "O", "O", "O", "O", "O", "O", "O", "O", "O", "O", "Zr", "Zr", "Zr", "Zr", "Zr", "Zr", "Zr", "Zr", "O", "O", "O", "O", "O", "O", "O", "O", "O", "O", "O", "O", "O", "O", "O", "O", "Zr", "Zr", "Zr", "Zr", "Zr", "Zr", "Zr", "Zr", "O", "O", "O", "O", "O", "O", "O", "O", "Pt", "Pt", "Pt", "Pt", "Pt", "Pt", "Pt", "Pt", "Pt", "Pt", "Pt", "Pt", "Pt", "Pt", "Pt", "Pt", "Pt", "Pt", "Pt", "Pt", "Pt", "Pt", "Pt", "Pt", "Pt", "Pt", "Pt", "Pt", "Pt", "Pt", "Pt", "Pt", "Pt", "Pt", "Pt", "Pt", "Pt", "Pt", "Pt", "Pt", "Pt", "Pt", "Pt", "Pt", "Pt", "Pt", "Pt", "Pt", "Pt", "Pt", "Pt", "Pt", "Pt", "Pt", "Pt", "Pt"], "positions_angstrom": [[0.03, 1.287, 5.5], [0.03, 6.371, 5.5], [0.03, 11.456, 5.5], [0.03, 16.54, 5.5], [2.5, 4.002, 5.714], [2.5, 9.087, 5.714], [2.5, 14.171, 5.714], [2.5, 19.255, 5.714], [1.214, 2.564, 6.45], [1.214, 7.648, 6.45], [1.214, 12.732, 6.45], [1.214, 17.817, 6.45], [3.838, 5.182, 6.616], [3.838, 10.267, 6.616], [3.838, 15.351, 6.616], [3.838, 0.098, 6.616], [2.753, 1.661, 7.29], [2.753, 6.746, 7.29], [2.753, 11.83, 7.29], [2.753, 16.914, 7.29], [0.113, 3.856, 7.591], [0.113, 8.94, 7.591], [0.113, 14.025, 7.591], [0.113, 19.109, 7.591], [0.116, 1.322, 8.09], [0.116, 6.406, 8.09], [0.116, 11.491, 8.09], [0.116, 16.575, 8.09], [2.794, 4.3, 8.458], [2.794, 9.384, 8.458], [2.794, 14.468, 8.458], [2.794, 19.553, 8.458], [3.843, 2.582, 9.055], [3.843, 7.666, 9.055], [3.843, 12.75, 9.055], [3.843, 17.835, 9.055], [1.164, 5.119, 9.337], [1.164, 10.203, 9.337], [1.164, 15.288, 9.337], [1.164, 0.035, 9.337], [2.177, 1.831, 9.902], [2.177, 6.916, 9.902], [2.177, 12.0, 9.902], [2.177, 17.084, 9.902], [4.868, 3.814, 10.425], [4.868, 8.898, 10.425], [4.868, 13.982, 10.425], [4.868, 19.066, 10.425], [4.868, 1.271, 10.615], [4.868, 6.356, 10.615], [4.868, 11.44, 10.615], [4.868, 16.524, 10.615], [2.198, 4.343, 11.096], [2.182, 9.418, 11.096], [2.189, 14.514, 11.142], [2.186, 19.612, 11.136], [1.181, 2.551, 11.686], [1.183, 7.636, 11.704], [1.116, 12.742, 11.684], [1.149, 17.828, 11.7], [3.849, 5.1, 11.978], [3.85, 10.161, 11.966], [3.839, 15.322, 11.995], [3.863, 0.025, 11.994], [2.846, 1.78, 12.562], [2.771, 6.785, 12.634], [2.662, 11.834, 12.684], [2.841, 17.101, 12.555], [0.171, 3.859, 12.935], [0.113, 8.921, 12.941], [0.084, 14.032, 12.963], [0.134, 19.094, 12.956], [0.162, 1.283, 13.396], [0.126, 6.416, 13.432], [0.045, 11.475, 13.282], [0.122, 16.513, 13.44], [2.842, 4.232, 13.708], [2.741, 9.216, 13.689], [2.797, 14.487, 13.813], [2.864, 19.619, 13.861], [3.889, 2.6, 14.348], [3.897, 7.73, 14.465], [3.783, 12.815, 14.35], [3.834, 17.868, 14.356], [1.272, 5.119, 14.518], [1.274, 10.312, 14.433], [1.132, 15.202, 14.733], [1.24, 0.078, 14.714], [2.256, 1.848, 15.213], [2.538, 6.492, 15.297], [2.666, 11.465, 15.326], [2.338, 16.837, 15.205], [0.042, 3.84, 15.412], [-0.053, 9.215, 15.401], [0.423, 13.293, 15.306], [0.217, 18.815, 15.399], [7.51, 19.953, 17.393], [4.987, 18.566, 17.372], [7.656, 22.705, 17.235], [5.074, 21.409, 17.274], [7.467, 25.946, 17.255], [4.916, 24.374, 17.393], [7.606, 28.828, 17.466], [4.945, 27.225, 17.365], [7.568, 31.698, 17.376], [5.087, 30.128, 17.382], [7.672, 34.595, 17.329], [5.106, 33.279, 17.31], [7.623, 37.393, 17.265], [5.098, 36.076, 17.22], [4.183, 20.027, 19.509], [6.697, 18.512, 19.5], [4.141, 22.913, 19.478], [6.695, 21.498, 19.515], [4.135, 25.781, 19.509], [6.746, 24.387, 19.391], [4.225, 28.746, 19.55], [6.689, 27.289, 19.513], [4.236, 31.711, 19.449], [6.728, 30.29, 19.526], [4.228, 34.604, 19.505], [6.726, 33.144, 19.507], [4.151, 37.48, 19.478], [6.715, 36.023, 19.491], [5.862, 20.042, 21.587], [3.331, 18.59, 21.587], [5.862, 22.948, 21.587], [3.331, 21.495, 21.587], [5.862, 25.853, 21.587], [3.331, 24.4, 21.587], [5.862, 28.758, 21.587], [3.331, 27.306, 21.587], [5.862, 31.664, 21.587], [3.331, 30.211, 21.587], [5.862, 34.569, 21.587], [3.331, 33.116, 21.587], [5.862, 37.474, 21.587], [3.331, 36.022, 21.587], [7.549, 20.042, 23.853], [5.018, 18.59, 23.853], [7.549, 22.948, 23.853], [5.018, 21.495, 23.853], [7.549, 25.853, 23.853], [5.018, 24.4, 23.853], [7.549, 28.758, 23.853], [5.018, 27.306, 23.853], [7.549, 31.664, 23.853], [5.018, 30.211, 23.853], [7.549, 34.569, 23.853], [5.018, 33.116, 23.853], [7.549, 37.474, 23.853], [5.018, 36.022, 23.853]]}, "run_times": ["search of a film's placings with PET-MAD (152 atoms): 164 s on 16 vCPUs (AMD EPYC).", "r²SCAN+rVV10 relaxation of a slab, 5 runs (56 to 152 atoms): 74 to 875 s each on 16 vCPUs (AMD EPYC, Intel Xeon).", "r²SCAN+rVV10 levels of a slab (152 atoms): 175 s on 16 vCPUs (AMD EPYC)."]}